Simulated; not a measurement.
{"formula": "LaMn2Al2C", "space_group": "P4/mmm", "property": "plasma frequency and Fermi velocity", "method": {"name": "r²SCAN", "program": "The DFT code and BoltzTraP2 26.3.1", "known_error": "In our tests on 28 metals, its plasma frequencies missed the measured ones by 13% in the median and were mostly too high, most of all in the magnets Fe and FeSn, at 1.7 and 2.6 times the measured."}, "notes": ["BoltzTraP2 interpolated the bands from 684 irreducible k-points. The sums over the Fermi surface are at 300 K, without spin–orbit coupling. The plasma frequency is Drude's, unscreened. All electrons are taken to have one mean free path λ, which isn't calculated. Correlations that make electrons heavier are left out.", "These are the figures of the magnetic order that is given, and can change much with that order.", "The remaining notes are on the crystal's structure and ground state.", "r²SCAN can give a metal moments that are too large, or that the real one lacks, and can choose the wrong order."], "values": {"plasma_frequency_eV": 2.67, "rms_fermi_velocity_1e5_m_per_s": 3.39, "resistivity_times_mean_free_path_1e-16_ohm_m2": 26.4, "lowest_plasma_frequency_eV": 2.37, "highest_plasma_frequency_eV": 2.8, "resistivity_times_mean_free_path_along_best_axis_1e-16_ohm_m2": 25.3, "resistivity_times_mean_free_path_along_worst_axis_1e-16_ohm_m2": 29.0}, "structure": {"cell": {"a": 4.114, "c": 5.818}, "sites": [["La", "1a", 0, 0, 0], ["Mn", "2e", 0, 0.5, 0.5], ["Al", "2h", 0.5, 0.5, 0.2294], ["C", "1b", 0, 0, 0.5]], "relaxed_in": "r²SCAN", "starting_structure": "a calculated one from the Alexandria database"}, "ground_state": {"method": "r²SCAN", "program": "dft", "energy_above_hull_meV_per_atom": 97, "magnetic_order": "antiferromagnetic"}, "notes_on_the_results": {"notes": ["The plasma frequency is 2.80 eV in the ab plane and 2.37 along c, with a root mean square of 2.67. On their own k-mesh, these sums have 0.39 states per eV and atom at the Fermi level.", "The resistivity times λ is 25.3 × 10⁻¹⁶ Ω m² in the ab plane and 29.0 along c, with a harmonic mean of 26.4."]}, "run_times": {"this_property": ["r²SCAN single point with band energies, 7 runs (12 atoms, 432 k-points, spin-polarised): from 13 s (bands at 50 k-points) to 37 s (bands at 684 k-points) on 16 vCPUs (AMD EPYC), summing to 2.9 min.", "BoltzTraP2, band interpolation and Boltzmann transport, 4 runs (12 atoms, 10 bands): from 4 s (50 irreducible k-points) to 7 s (684 irreducible k-points) on 4 vCPUs (AMD EPYC), summing to 20 s.", "Together these used 47 vCPU-minutes."]}}